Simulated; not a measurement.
{"property": "XPS core-level shifts at a defect", "host": "germanium", "formula": "Ge", "space_group": "Fd-3m", "defect": "Bi on a site of Ge next to Sn on a site of Ge", "symbol": "Bi_Ge–Sn_Ge(+1)", "charge": 1, "series": ["Core-level shifts of Bi in germanium", "Core-level shifts of Sn in germanium", "Core-level shifts of the host's atoms around a guest on a site of Ge next to Sn on a site of Ge in germanium"], "method": "Every value is calculated by DFT, and not measured, in the plane-wave PAW program VASP 6.6.1. The cell has 216 sites, on the measured lattice (at 298 K, doi:10.1107/S0021889875010965), with one mean-value k-point, a cutoff of 410 eV, a finer grid for the density than usual and the PAW files Bi_d, Ge_GW and Sn_d. The Ge that gets a hole has Ge_d_GW instead, whose d shell is in the valence, both with the hole and without, but not in the relaxation or the table of atoms. The start is the lowest state of this charge in an earlier search of many sites, shapes and spins, in r²SCAN and HSE06. Its relaxation is in the meta-GGA r²SCAN, as a closed shell. That state's bonds, charges and core levels are used to choose at most three atoms, within 5.5 Å of the defect. On that structure, r²SCAN, the screened hybrid HSE06 and the GGA PBEsol give each one's binding energy as the difference of two total energies (ΔSCF), without and with a whole core hole. Its electron leaves the cell, the valence electrons relax, and the atoms and the other core electrons are held. The hole has no spin, and there is no spin–orbit coupling. Such an energy holds a constant of the PAW file, so only its shift is given, from a reference in the same supercell. Our own code aligns each cell with the perfect one by its far atoms' core levels, and takes out the potential of a charged defect's images, as Kumagai and Oba's point charges (Phys. Rev. B 89, 195205) in the crystal's calculated static permittivity. Bader charges are from critic2, with the smooth valence density summed in the whole density's basins, so they can differ from all-electron ones. The warm-ups start from neutral atoms' density, which in a charged cell draws a harmless warning from VASP's mixer (BRMIX).", "definitions": "A positive shift is to a higher binding energy. It's that between two peaks of one sample, with one Fermi level, in the limit of few defects. A defect that moves the Fermi level also moves all the peaks together, which isn't counted. A charged defect's own potential is counted, with no screening by free carriers or by a nearby defect of the other sign. The initial-state part is from the Kohn–Sham core level in the ground state, and the screening part is the rest, which is negative where the electrons screen the hole better than at the reference. The final state is the one that an SCF with a closed shell reached, and there are no satellites, widths or intensities. Few atoms lie beside a dilute defect, so a shift doesn't show that its peak could be seen. A small v is a vacancy.", "lab_check": "This method missed its lab check, whose mark was a mean miss of 25%. On 36 shifts of a host's atom with one or two known bonds changed, r²SCAN's mean miss was 0.63 eV, or 56% of the measured shifts' mean size (59% in HSE06 and 52% in PBEsol). Of the 34 that were measured at 0.3 eV or more, it gave 33 the right sign and 1 almost no shift, but it gave the smaller shift of Si–H in silicon the wrong sign. All are lines of O, C, Si, Ge or As, so no metal's line was checked, and none was measured at a lone defect in a bulk crystal. They are of the same bond at a surface, at an interface or in a film, where its strain, screening and charge differ. Our shift was too large in 13 of the 14 where our defect was charged (mostly O–H), and too small in 15 of the 22 where it was neutral. On 6 shifts between two forms of a guest, mostly in heavily doped or implanted samples, r²SCAN's mean miss was 2.55 eV (89%), with every sign right. Most of that miss is from two shifts in SiO₂ between forms of opposite charge, which it made about 2.5 times too large.", "known_error": "In our tests in r²SCAN, a cell about twice as large moved 35 shifts at 16 charged defects by a mean 0.02 eV (1.5% of their mean size) and at most 0.08, and 12 shifts at 6 neutral ones by a mean 0.04 eV (6%) and at most 0.15, at a deep defect in silicon. A cutoff of 600 eV with harder PAW files for the light elements moved 20 shifts by a mean 0.01 eV (0.7%). Like atoms' core levels in the perfect cells differ by up to 0.04 eV, and mostly by under 0.01, so a shift of under 0.1 eV means little. Searching 61 defects again, with three times the random moves, found a lower state at 7 of their 183 stable charges (4%).", "notes": ["With one k-point, atoms that should be alike beside a deep defect in silicon can differ in their places and shifts, and the most shifted of them is the one given. This host's narrow gap probably gives it the same error.", "Bi's PAW file holds its 5s and 5p shells frozen. It wasn't tested, but in our tests on gas molecules such files made W's and Pt's 4f shifts 31 and 4% larger than all-electron ΔSCF's in PySCF."], "lines": [{"line": "Bi 4f", "atom": "Bi1", "which": "the defect's own Bi", "neighbours_in_r²SCAN": "3 Ge at 2.67 to 2.68 Å and 1 Sn at 2.81 Å", "Bader_charge_in_r²SCAN_e": -0.05, "against": "the line of Bi_Ge(+1) in the same crystal", "shift_eV": {"r²SCAN": -0.09, "HSE06": -0.09, "PBEsol": -0.08}, "agreement_between_methods": "The three methods agree that it's within 0.1 eV of zero. They span 0.01 eV.", "parts_in_r²SCAN_eV": {"initial_state": -0.09, "screening": 0.0}, "alignment_and_images_included_in_r²SCAN_eV": 0.03, "reference_sites_in_r²SCAN": [{"neighbours": "4 Ge at 2.68 to 2.69 Å", "Bader_charge_e": 0.04}]}, {"line": "Sn 3d", "atom": "Sn2", "which": "the defect's own Sn", "neighbours_in_r²SCAN": "3 Ge at 2.57 Å and 1 Bi at 2.81 Å", "Bader_charge_in_r²SCAN_e": 0.3, "against": "the line of Sn_Ge(0) in the same crystal", "shift_eV": {"r²SCAN": 0.36, "HSE06": 0.38, "PBEsol": 0.33}, "agreement_between_methods": "The three methods agree on the sign. They span 0.05 eV, or 14% of their mean size.", "parts_in_r²SCAN_eV": {"initial_state": 0.4, "screening": -0.04}, "alignment_and_images_included_in_r²SCAN_eV": 0.19, "reference_sites_in_r²SCAN": [{"neighbours": "4 Ge at 2.58 Å", "Bader_charge_e": 0.32}]}, {"line": "Ge 2p", "atom": "Ge6", "which": "the Ge whose bonds the defect changes most, or one of several such, which is on or near a site of its own, 2.7 Å from the nearest part of the defect", "neighbours_in_r²SCAN": "3 Ge at 2.43 to 2.44 Å and 1 Bi at 2.67 Å", "Bader_charge_in_r²SCAN_e": -0.01, "against": "the line of Ge in the perfect crystal", "shift_eV": {"r²SCAN": 0.35, "HSE06": 0.37, "PBEsol": 0.32}, "agreement_between_methods": "The three methods agree on the sign. They span 0.05 eV, or 14% of their mean size.", "parts_in_r²SCAN_eV": {"initial_state": 0.4, "screening": -0.05}, "alignment_and_images_included_in_r²SCAN_eV": 0.22, "reference_sites_in_r²SCAN": [{"neighbours": "4 Ge at 2.45 Å", "Bader_charge_e": 0.0}]}], "structure_in_r²SCAN": {"shape": "One Bi lies on a 4-fold site of Ge, with 3 Ge at 2.67 to 2.68 Å and 1 Sn at 2.81 Å. One Sn lies on a 4-fold site of Ge, with 3 Ge at 2.57 Å and 1 Bi at 2.81 Å. Those two atoms are 2.81 Å apart.", "largest_force_eV_per_Å": 0.03, "triplet_above_the_closed_shell_at_this_structure_and_k_point_eV": 0.67, "nearest_and_most_shifted_atoms": {"columns": "atom, x, y and z (Å from the defect's middle), Bader charge (e), and initial-state shift (eV; Bi 4f, Ge 2p and Sn 3d) from its own site in the perfect crystal, or for one of the defect's own atoms from its reference. The initial-state shifts of Ge are rough here, with the d shell frozen, which has moved them by up to 0.6 eV, or more than their size", "rows": ["Bi1 0.808 -0.814 0.815 -0.05 -0.09", "Sn2 -0.808 0.814 -0.814 +0.30 +0.40", "Ge3 -2.201 -0.843 -2.203 -0.09 +0.09", "Ge4 -2.201 2.203 0.843 -0.09 +0.09", "Ge5 0.852 2.206 -2.206 -0.09 +0.10", "Ge6 2.313 0.814 2.309 -0.01 +0.39", "Ge7 2.313 -2.309 -0.814 -0.01 +0.39", "Ge8 -0.819 -2.317 2.317 -0.01 +0.39", "Ge9 -0.670 3.548 -3.549 +0.01 +0.15", "Ge10 -3.549 0.670 -3.549 +0.01 +0.14", "Ge11 -3.549 3.549 -0.670 +0.01 +0.14", "Ge12 0.754 -3.628 3.628 +0.01 +0.21", "Ge13 3.628 -0.753 3.626 +0.01 +0.21", "Ge14 3.628 -3.626 0.752 +0.01 +0.21", "Ge15 2.185 0.675 -3.548 +0.01 +0.20", "Ge16 2.185 3.548 -0.675 +0.01 +0.20", "Ge17 -2.130 -0.725 3.617 +0.01 +0.24", "Ge18 -2.130 -3.617 0.725 +0.01 +0.24", "Ge19 0.727 -3.615 -2.130 +0.01 +0.24", "Ge20 3.617 2.130 0.720 +0.01 +0.24", "Ge21 3.617 -0.720 -2.131 +0.01 +0.24"]}, "references": {"Bi_Ge(+1)": "One Bi lies on a 4-fold site of Ge, with 4 Ge at 2.68 to 2.69 Å.", "Sn_Ge(0)": "One Sn lies on a 4-fold site of Ge, with 4 Ge at 2.58 Å."}, "primitive_cell_Å": ["0.0000 2.8289 -2.8289", "-2.8285 -2.8288 0.0000", "0.0000 2.8289 2.8289"], "supercell_matrix": [[3, 6, 3], [3, 0, 3], [3, 0, -3]], "nearest_image_Å": 17}, "run_times": ["r²SCAN relaxation in VASP, with core levels and a triplet's single point, 3 runs (216 atoms): 894 to 1,741 s each on 16 vCPUs (AMD EPYC).", "r²SCAN relaxation of the perfect cell in VASP, with core levels (216 atoms): 403 s on 16 vCPUs (AMD EPYC).", "r²SCAN single point in VASP, and its Bader charges in critic2, 4 runs (216 atoms): 765 to 1,126 s each on 16 vCPUs (AMD EPYC).", "r²SCAN single points without a core hole and with each, in VASP, from a semilocal warm-up, 5 runs (216 atoms): 749 to 1,496 s each on 16 vCPUs (AMD EPYC, Intel Xeon).", "HSE06 single point without a core hole, in VASP, from a semilocal warm-up, 6 runs (216 atoms): 1,335 to 2,377 s each on 16 vCPUs (AMD EPYC, Intel Xeon).", "HSE06 single point with a core hole, in VASP, from a semilocal warm-up, 6 runs (216 atoms): 1,787 to 2,777 s each on 16 vCPUs (AMD EPYC, Intel Xeon).", "PBEsol single points without a core hole and with each, in VASP, from a semilocal warm-up, 5 runs (216 atoms): 379 to 847 s each on 16 vCPUs (AMD EPYC, Intel Xeon).", "PBEsol single point without a core hole, in VASP, from a semilocal warm-up (216 atoms): 180 s on 16 vCPUs (AMD EPYC)."]}